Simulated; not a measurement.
{"formula": "PbBeF4", "space_group": "Pnma", "property": "relaxed structure and formation energy", "method": {"name": "r²SCAN+rVV10", "program": "dft", "known_error": "On layered crystals in our tests, it missed measured formation enthalpies by 0.08 eV per atom and volumes by 1.9% on average; but in 131 F-rich crystals, r²SCAN+rVV10, mostly without a U, made every volume smaller than the measured one, by 6% on average. Its competing phases and elements may have used any of our builds. Put on one zero, their energies agreed within 0.13 meV per atom in nine of ten, but about one magnetic run in fifty ended in another state."}, "notes": ["The values with spin–orbit coupling rest on a further run, with no atom moved. All the others leave it out. In our tests on four compounds of Pb, formation energies lay 0.12 eV per atom below measured enthalpies on average without the coupling, and 0.03 below with it.", "The hull is built from a list of measured and predicted phases of these elements, in the same method. Most of those were relaxed by a learned potential and then loosely by DFT, which in a few left the potential's cell as it was.", "Without spin–orbit coupling, which lowers free atoms of Tl, Pb, Bi and Po, the cohesive energy is too high.", "A label such as F1 counts that element's sites, in the structure's order.", "The formation energy is relative to fcc Pb, hcp Be and F₂ molecules.", "Without spin–orbit coupling, the gap in r²SCAN+rVV10 of a halide of Tl or Pb is typically about 10% too narrow.", "With spin–orbit coupling a gap in r²SCAN+rVV10 is usually too narrow, so it needn't be nearer the real one than the gap without."], "caution": "Some of these results are doubtful; see the notes after them.", "structure": {"cell": {"a": 8.736, "b": 5.334, "c": 6.996}, "sites": [["Pb", "4c", 0.2428, 0.25, 0.2512], ["Be", "4c", 0.0584, 0.25, 0.764], ["F", "4c", 0.1328, 0.25, 0.5622], ["F", "4c", 0.2003, 0.25, 0.9021], ["F", "8d", -0.0329, 0.0091, 0.7954]], "relaxed_in": "r²SCAN+rVV10", "before_relaxation": {"source": "a calculated one from the Materials Project", "space_group": "Pnma", "cell": {"a": 8.992, "b": 5.41, "c": 7.299}, "sites": [["Pb", "4c", 0.1708, 0.25, 0.223], ["Be", "4c", 0.1312, 0.25, 0.7452], ["F", "4c", 0.1905, 0.25, 0.5443], ["F", "4c", 0.2723, 0.25, 0.8703], ["F", "8d", 0.0482, 0.0049, 0.7865]]}}, "values": {"formation_energy_eV_per_atom": -3.038, "energy_above_hull_meV_per_atom": 58, "cohesive_energy_eV_per_atom": 4.79, "band_gap_eV": 5.79, "gap_is_direct": true, "least_direct_gap_eV": 5.79, "density_g_per_cm3": 5.95, "volume_Å3_per_atom": 13.58, "magnetic_order": "none", "formation_energy_with_spin_orbit_eV_per_atom": -2.974, "band_gap_with_spin_orbit_eV": 5.35, "least_direct_gap_with_spin_orbit_eV": 5.35, "dimensions_of_bonding": 2, "is_polar": false, "nearest_neighbours_Å": {"Be–F": 1.53, "Pb–F": 2.32}, "neighbours": {"Pb": "8 F (4 at 2.32 to 2.47 and 4 at 2.90 to 2.91 Å) [2 more F at 3.17 Å]", "Be": "4 F (2 at 1.53, 1 at 1.55 and 1 at 1.57 Å) [BeF₄ tetrahedron, angles 103 to 114°]", "F1": "1 Be at 1.55 Å and 1 Pb at 2.38 Å", "F2": "1 Be at 1.57 Å and 3 Pb (1 at 2.47 and 2 at 2.91 Å)", "F3": "1 Be at 1.53 Å and 2 Pb at 2.32 and 2.90 Å"}, "shortest_distances_of_other_pairs_Å": {"Pb–Be": 3.18}, "lowest_mixture_of_other_formulas": [{"formula": "BeF2", "space_group": "P3_121", "share_of_atoms": 0.5, "formation_energy_eV_per_atom": -3.525, "structure_is_from": "the Materials Project"}, {"formula": "PbF2", "space_group": "Pnma", "share_of_atoms": 0.5, "formation_energy_eV_per_atom": -2.591, "structure_is_from": "the Materials Project"}], "energy_above_that_mixture_meV_per_atom": 20}, "measured": ["Measured: volume 12.91 Å³/atom (diffraction)."], "notes_on_the_results": {"notes": ["DFT reaches this structure both by itself and after a learned potential has taken the relaxation's first steps. No distortion of lower symmetry was looked for, except any that an order of spins or orbitals brings, so the crystal may be unstable against one.", "The crystal's relaxation moved far from the starting structure.", "Through its 8 F, Pb shares edges with 2 Pb and 2 Be, and corners with 6 Pb and 4 Be. Through its 4 F, Be shares edges with 2 Pb, and corners with 4 Pb.", "The strongest bonds, judged by their lengths, form layers, and the shortest contact between those is Pb–F at 2.90 Å. The longer bonds between the layers would make it count as three-dimensional if all were about 0.1 Å shorter, so calling it layered says little about how firmly the layers hold.", "The crystal lies 58 meV per atom above another structure of this formula, one built by analogy with a form of SrBeF₄, in space group P2_1/c. That structure has a formation energy of −3.096 eV per atom and 12.5 Å³ per atom, and is listed with 24 atoms in its primitive cell. On its own mesh of k-points, that structure's gap is 5.9 eV in r²SCAN+rVV10.", "No moments survive from a start with parallel spins.", "The band gap is direct, at the zone-boundary point k = (0, 0.5, 0.5). Here k is in the reciprocal axes of the conventional cell."]}, "run_times": {"relaxation_and_ground_state": ["r²SCAN+rVV10 single point, 2 runs (24 atoms, 36 k-points, spin-polarised): 7 to 8 s each on 16 vCPUs (AMD EPYC).", "r²SCAN+rVV10 single point (24 atoms, 24 k-points): 7 s on 4 vCPUs (AMD EPYC).", "r²SCAN+rVV10 relaxation, 4 runs (24 atoms): from 9 s (24 k-points, 4 steps) to 14 s (36 k-points, 10 steps) on 16 vCPUs (AMD EPYC), summing to 47 s.", "r²SCAN+rVV10 single point with band energies, 3 runs (24 atoms, 36 k-points): from 8 s (bands at 15 k-points) to 15 s (bands at 31 k-points) on 16 vCPUs, summing to 33 s.", "r²SCAN+rVV10+SOC single point with band energies, 3 runs (24 atoms, 24 k-points): from 16 s (bands at 12 k-points) to 21 s (with a search for the band edges over many further k-points) on 16 vCPUs (AMD EPYC), summing to 54 s.", "Together these used 40 vCPU-minutes."]}}